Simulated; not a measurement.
{"formula": "Sr4CaGe3", "space_group": "I4/mcm", "property": "relaxed structure and formation energy", "method": {"name": "r²SCAN", "program": "dft", "known_error": "On alloys and other crystals with few anions or none in our tests, it missed measured formation enthalpies by 0.05 eV per atom and volumes by 1.5% on average. Its competing phases and elements may have used any of our builds. Put on one zero, their energies agreed within 0.13 meV per atom in nine of ten, but about one magnetic run in fifty ended in another state."}, "notes": ["A learned potential took the relaxation's first steps, and DFT finished it. No distortion of lower symmetry was looked for, except any that an order of spins or orbitals brings, so the crystal may be unstable against one.", "The hull is built from a list of measured and predicted phases of these elements, in the same method. Most of those were relaxed by a learned potential and then loosely by DFT, which in a few left the potential's cell as it was.", "A label such as Ge1 counts that element's sites, in the structure's order.", "The formation energy is relative to fcc Sr (ferromagnetic in r²SCAN, unlike the real metal; the moments lower that metal by about 8 meV per Sr atom), fcc Ca and diamond Ge.", "Our list of phases has no other structure of this formula, so none was compared."], "caution": "Some of these results are doubtful; see the notes after them.", "structure": {"cell": {"a": 7.997, "c": 15.946}, "sites": [["Sr", "16l", 0.1804, 0.6804, 0.1383], ["Ca", "4c", 0, 0, 0], ["Ge", "4a", 0, 0, 0.25], ["Ge", "8h", 0.3841, 0.8841, 0]], "relaxed_in": "r²SCAN", "before_relaxation": {"source": "a calculated one, made by putting other elements into a structure from the Materials Project or the Crystallography Open Database and relaxing it with the learned potential PET-OMat", "space_group": "I4/mcm", "cell": {"a": 8.043, "c": 16.043}, "sites": [["Sr", "16l", 0.1801, 0.6801, 0.1393], ["Ca", "4c", 0, 0, 0], ["Ge", "4a", 0, 0, 0.25], ["Ge", "8h", 0.3835, 0.8835, 0]]}}, "values": {"formation_energy_eV_per_atom": -0.685, "energy_above_hull_meV_per_atom": 12, "cohesive_energy_eV_per_atom": 3.3, "band_gap_eV": 0.0, "states_at_fermi_level_per_eV_per_atom": 0.1, "unenhanced_sommerfeld_coefficient_mJ_per_K2_per_mol_of_atoms": 0.25, "density_g_per_cm3": 3.96, "volume_Å3_per_atom": 31.87, "magnetic_order": "none", "dimensions_of_bonding": 3, "is_polar": false, "nearest_neighbours_Å": {"Ge–Ge": 2.62, "Sr–Ge": 3.19, "Ca–Ge": 3.21}, "neighbours": {"Sr": "5 Ge (1 at 3.19, 2 at 3.28 and 2 at 3.43 Å), 2 Ca at 3.67 Å and 6 Sr (1 at 3.89, 1 at 4.08 and 4 at 4.15 Å)", "Ca": "4 Ge at 3.21 Å and 8 Sr at 3.67 Å", "Ge1": "8 Sr at 3.43 Å", "Ge2": "1 Ge at 2.62 Å, 6 Sr (2 at 3.19 and 4 at 3.28 Å) and 2 Ca at 3.21 Å"}, "lowest_mixture_of_other_formulas": [{"formula": "Sr2Ge", "space_group": "Pnma", "share_of_atoms": 0.375, "formation_energy_eV_per_atom": -0.649, "structure_is_from": "the Materials Project"}, {"formula": "SrCaGe", "space_group": "Pnma", "share_of_atoms": 0.375, "formation_energy_eV_per_atom": -0.728, "structure_is_from": "the Materials Project"}, {"formula": "SrGe", "space_group": "Cmcm", "share_of_atoms": 0.25, "formation_energy_eV_per_atom": -0.721, "structure_is_from": "the Materials Project"}], "energy_above_that_mixture_meV_per_atom": 12}, "notes_on_the_results": {"notes": ["The states at the Fermi level are averaged over about 0.1 eV. Its bands overlap so little that this average may be what gives it most of them, so they and the Sommerfeld coefficient are only rough.", "No moments survive from a start with parallel spins.", "Any gap is under 0.05 eV, as the valence and conduction bands touch or nearly do.", "Its bands, in r²SCAN, touch or overlap only slightly, and that functional can close a real gap."]}, "run_times": {"relaxation_and_ground_state": ["The learned potential PET-MAD, first guess at the structure, which DFT may not use (16 atoms): 14 s on 4 vCPUs (Intel Xeon).", "r²SCAN single point, 4 runs (16 atoms): from 15 s (75 k-points, light settings) to 2.3 min (16 k-points, spin-polarised) on 4 vCPUs, summing to 3.1 min.", "r²SCAN relaxation (16 atoms, 75 k-points, 4 steps): 25 s on 4 vCPUs (Intel Xeon 6975P-C).", "r²SCAN single point with band energies, 2 runs (16 atoms, 5×5×5 k-mesh): 26 s (bands at 14 k-points) and 58 s (bands at 61 k-points) on 4 vCPUs (Intel Xeon).", "r²SCAN single point with band energies (16 atoms, 5×5×5 k-mesh, bands at 154 k-points): 23 s on 16 vCPUs (AMD EPYC).", "Together these used 27 vCPU-minutes."]}}